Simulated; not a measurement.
{"formula": "Zr8C3N2", "space_group": "C2/m", "property": "orbital make-up of the electronic states", "method": {"name": "r²SCAN, with Löwdin's projections of the states", "program": "our DFT code", "known_error": "In our tests on 61 crystals, our DFT code and VASP agreed within 0.05 eV on a centre and 1 point on a share nine times in ten, but another choice of orbitals often changes a share by 10 to 60% of itself, and typically moves a centre by 0.1 eV, or by 0.3 for an early metal's d and 0.7 for a metal's p."}, "notes": ["Our DFT code projects the states on free atoms' orbitals, made orthogonal by Löwdin's method, and our own script averages over energy, so counts and shares are approximate.", "A shell's centre is the mean energy of the middle 80% of its filled states, over all its element's atoms, and its marks are the means around their 10% and 90% points. Its count includes its share of the bonds, so a formally empty shell has one too.", "What a shell has below the lowest energy that is counted, as in the 2s bands of N, O and F, is left out, so its count can be short.", "Energies are from the Fermi level, and states are counted down to −12 eV. A shell may have gaps between its marks, so its centre is a mean and needn't be a level. Weight in a distant band can pull a mark far out, and the centre too.", "Densities of states are of both spins, and are converged to about 5%, except beside narrow peaks and in dips. Those at the Fermi level are averaged over about 0.1 eV, so beside a steep edge they take in its tail.", "The rest of the states lies in shells that aren't named, such as most elements' outer s, or in no orbital, as between the atoms. Most metals' empty p shells aren't projected on, so their neighbours' counts and shares take in part of that weight."], "values": {"filled_shells": {"Zr 4d": {"electrons_per_atom": 2.8, "centre_eV": -2.6, "lower_mark_eV": -6.6, "upper_mark_eV": -0.5}, "C 2p": {"electrons_per_atom": 3.3, "centre_eV": -3.37, "lower_mark_eV": -4.7, "upper_mark_eV": -2.2}, "N 2p": {"electrons_per_atom": 4.1, "centre_eV": -4.87, "lower_mark_eV": -5.6, "upper_mark_eV": -3.3}}, "states_at_the_fermi_level_per_eV_per_atom": 0.36, "mean_states_per_eV_per_atom_in_ranges_from_the_fermi_level": {"−1.5 to 0 eV": 0.55, "−0.3 to 0 eV": 0.35, "0 to 0.3 eV": 0.43, "0 to 1.5 eV": 0.48}, "shares_at_the_fermi_level_percent": {"Zr 4d": 88, "C 2p": 3, "N 2p": 2, "the rest": 7}, "states_at_the_fermi_level_per_eV_per_atom_of_its_element": {"Zr 4d": 0.51, "C 2p": 0.052, "N 2p": 0.046}}, "structure": {"cell": {"a": 11.428, "b": 6.597, "c": 5.742, "beta": 109.82}, "sites": [["Zr", "4i", 0.1203, 0, 0.7411], ["Zr", "4i", 0.3761, 0, 0.2734], ["Zr", "8j", 0.1249, 0.2419, 0.2638], ["C", "2a", 0, 0, 0], ["C", "4h", 0, 0.2507, 0.5], ["N", "4i", 0.2501, 0, 0.5012]], "relaxed_in": "r²SCAN", "starting_structure": "a calculated one from the Alexandria database"}, "ground_state": {"method": "r²SCAN", "program": "our DFT code", "energy_above_hull_meV_per_atom": 27, "magnetic_order": "none"}, "notes_on_the_results": {"notes": ["Within 1.5 eV of the Fermi level the density of states, per eV and atom and averaged over about 0.1 eV, is highest (0.84) at −1.25 eV. It stays above half of that from −1.78 to −0.63 eV. Within 1.5 eV of the Fermi level it is lowest (0.33) at −0.40 eV."]}, "run_times": {"this_property": ["Our DFT code, r²SCAN single point with density of states (13 atoms, 7×7×7 k-mesh, 12×12×12 k-mesh for the density of states): 29 s on 16 vCPUs (AMD EPYC)."]}}